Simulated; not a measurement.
{"formula": "RuSb2", "space_group": "Pnnm", "property": "Seebeck coefficient against doping and temperature", "of": {"carriers": "electrons"}, "method": {"name": "Boltzmann equation at a constant relaxation time, on r²SCAN's bands with spin–orbit coupling", "program": "The DFT code and BoltzTraP2 26.3.1", "known_error": "In our tests on 18 doped crystals with gaps under 1 eV in r²SCAN, it missed 76 measured coefficients by 24 μV/K in the median, and nine in ten by under 100."}, "notes": ["BoltzTraP2 interpolated the bands from 433 k-points that symmetry leaves distinct, and misses further points near the edges by about 1 meV.", "In an intermetallic compound of a transition metal, HSE06 can make the gap far too wide.", "The undoped values hang on the gap, and the coefficient above all on the assumption that electrons and holes have the same relaxation time.", "Each mass is that of one parabolic band with as many electrons and the same conductivity or Seebeck coefficient. Those are of the electrons alone, and count the undoped crystal's own among them.", "The values without an axis are for grains of all orientations side by side.", "While one sign of carrier conducts, the coefficient depends on how the relaxation time changes with energy, and not on its length. The second set of values has scattering in proportion to the density of states, which in doped crystals missed measurements by more, nearly always falling short, and sometimes had the wrong sign.", "Doping only moves the Fermi level in the static crystal's bands, which is crude at 10²¹ per cm³. Phonon drag and polarons are left out, and whether the crystal can be so doped or so heated isn't calculated."], "caution": "Some of these results are doubtful; see the notes after them.", "structure": {"cell": {"a": 5.979, "b": 6.714, "c": 3.214}, "sites": [["Ru", "2a", 0, 0, 0], ["Sb", "4g", 0.1825, 0.3588, 0]], "relaxed_in": "r²SCAN", "starting_structure": "a measured one from the Crystallography Open Database"}, "values": {"net_doping_per_cm3": [1e+18, 1e+19, 1e+20, 1e+21], "seebeck_coefficient_microvolt_per_K": {"300 K": [-144, -324, -154, -45], "600 K": [72, -17, -213, -91], "900 K": [68, 49, -109, -130]}, "seebeck_coefficient_with_scattering_by_density_of_states_microvolt_per_K": {"300 K": [51, -261, -113, -16], "600 K": [83, 30, -150, -36], "900 K": [25, 15, -74, -58]}, "seebeck_coefficient_by_axis_microvolt_per_K": {"a": {"300 K": [-188, -320, -148, -40], "600 K": [33, -52, -207, -79], "900 K": [35, 17, -122, -114]}, "b": {"300 K": [118, -314, -164, -53], "600 K": [232, 166, -195, -112], "900 K": [201, 188, 12, -153]}, "c": {"300 K": [-264, -332, -156, -46], "600 K": [-37, -121, -226, -91], "900 K": [-22, -42, -168, -132]}}, "conductivity_over_relaxation_time_1e18_per_ohm_m_s": {"300 K": [0.084, 0.38, 3.7, 32], "600 K": [1.3, 1.3, 3.7, 31], "900 K": [4.8, 4.7, 5.5, 29]}, "conductivity_over_relaxation_time_by_axis_1e18_per_ohm_m_s": {"a": {"300 K": [0.11, 0.52, 4.9, 37], "600 K": [1.5, 1.6, 4.6, 35], "900 K": [5.2, 5.2, 6.3, 32]}, "b": {"300 K": [0.058, 0.16, 1.6, 17], "600 K": [1.2, 1.1, 1.8, 18], "900 K": [4.5, 4.3, 3.8, 18]}, "c": {"300 K": [0.087, 0.46, 4.5, 42], "600 K": [1.3, 1.3, 4.6, 40], "900 K": [4.7, 4.7, 6.3, 38]}}, "undoped_seebeck_coefficient_microvolt_per_K": {"300 K": 88, "600 K": 82, "900 K": 70}, "undoped_seebeck_coefficient_with_scattering_by_density_of_states_microvolt_per_K": {"300 K": 223, "600 K": 88, "900 K": 26}, "undoped_seebeck_coefficient_by_axis_microvolt_per_K": {"a": {"300 K": 37, "600 K": 43, "900 K": 37}, "b": {"300 K": 302, "600 K": 238, "900 K": 203}, "c": {"300 K": -57, "600 K": -27, "900 K": -20}}, "undoped_conductivity_over_relaxation_time_1e18_per_ohm_m_s": {"300 K": 0.081, "600 K": 1.3, "900 K": 4.8}, "undoped_conductivity_over_relaxation_time_by_axis_1e18_per_ohm_m_s": {"a": {"300 K": 0.098, "600 K": 1.5, "900 K": 5.2}, "b": {"300 K": 0.073, "600 K": 1.3, "900 K": 4.5}, "c": {"300 K": 0.072, "600 K": 1.2, "900 K": 4.7}}, "undoped_carriers_of_each_sign_per_cm3": {"300 K": 8.2e+17, "600 K": 1.5e+19, "900 K": 6.2e+19}, "fermi_level_above_the_conduction_band_bottom_eV": {"300 K": [-0.09, -0.03, 0.05, 0.24], "600 K": [-0.1, -0.09, 0.01, 0.23], "900 K": [-0.09, -0.09, -0.03, 0.2]}, "conductivity_mass_in_electron_masses": {"300 K": [0.75, 0.76, 0.77, 0.88], "600 K": [0.8, 0.8, 0.81, 0.91], "900 K": [0.86, 0.86, 0.87, 0.97]}, "seebeck_mass_in_electron_masses": {"300 K": [1.3, 1.4, 1.4, 1.5], "600 K": [1.4, 1.4, 1.4, 1.6], "900 K": [1.5, 1.5, 1.5, 1.7]}, "highest_power_factor_over_relaxation_time_1e10_W_per_m_K2_s": {"300 K": 8.8, "600 K": 25, "900 K": 49}, "doping_at_that_power_factor_per_cm3": {"300 K": 1e+20, "600 K": 1e+21, "900 K": 1e+21}, "seebeck_coefficient_at_that_power_factor_microvolt_per_K": {"300 K": -128, "600 K": -91, "900 K": -130}, "with_a_coefficient_of_at_least_100_microvolt_per_K": {"highest_power_factor_over_relaxation_time_1e10_W_per_m_K2_s": {"600 K": 25}, "doping_at_that_power_factor_per_cm3": {"600 K": 8e+20}, "seebeck_coefficient_at_that_power_factor_microvolt_per_K": {"600 K": -100}}, "gap_of_these_bands_eV": 0.18}, "ground_state": {"method": "r²SCAN", "program": "dft", "energy_above_hull_meV_per_atom": 0, "magnetic_order": "none"}, "notes_on_the_results": {"notes": ["The undoped crystal's own electrons and holes change the coefficient by 10 μV/K or more up to 10¹⁹ per cm³ at 300 K, up to 10²⁰ at 600 K and up to 10²⁰ at 900 K, and the second set's often at heavier doping and lower temperature too. Those values, of which some even have their sign reversed, hang on the gap, and on giving electrons and holes the same relaxation time. HSE06 gives these bands a gap of 0.52 eV.", "The bands have a gap of 0.18 eV, against a gap of 0.15 eV without spin–orbit coupling.", "Within 0.3 eV of their bottom, the conduction bands have minima at a point near k = (0, 0, 0.27) (2 valleys). Here k is in the reciprocal axes of the conventional cell. Valleys with a barrier of under 15 meV between them count as one.", "The highest power factor is sought among the dopings of 10¹⁷ to 10²¹ per cm³ that give the coefficient the carriers' own sign, and leave the Fermi level within 0.5 eV of the gap. At 600 and 900 K it is still rising at one of those limits. At 600 K its coefficient is under 100 μV/K in size, so the carriers' own conduction of heat would leave a poor thermoelectric.", "The remaining notes are on the crystal's structure and ground state.", "In r²SCAN, a gap as narrow as this crystal's is often half the real one, or less."]}, "run_times": {"this_property": ["r²SCAN+SOC single point with band energies, 3 runs (6 atoms, 160 k-points): from 14 s (bands at 66 k-points) to 25 s (bands at 234 k-points) on 16 vCPUs (AMD EPYC), summing to 63 s.", "BoltzTraP2, band interpolation and Boltzmann transport (6 atoms, 8 bands, 433 irreducible k-points): 6 s on 4 vCPUs (Intel Xeon).", "BoltzTraP2, band interpolation and search for valleys (6 atoms, 8 bands, 433 irreducible k-points): 4 s on 4 vCPUs (Intel Xeon).", "Together these used 17 vCPU-minutes."]}}